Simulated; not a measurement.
{"material": "Sc₃CoC₄ on AlAs(001)", "family": "metallic compounds on III–V and II–VI semiconductors", "design": {"semiconductor": "AlAs", "face": "(001)", "contact": "Sc3CoC4"}, "name": "Sc₃CoC₄ on AlAs(001)", "semiconductor": "AlAs", "semiconductor_face": "(001)", "contact": "Sc3CoC4", "contact_structure": "relaxed from COD 4109719", "contact_space_group": "Immm", "spin": "none, so any magnetic order is left out", "terminating_element": null, "segregated_element": null, "method": "Periodic cells of alternating semiconductor and contact, each with two interfaces and its own orientation of the contact, which takes the strain. The learned potential PET-MAD chose each cell's endings and arrangement. Our DFT code then relaxed all but the semiconductor's middle in r²SCAN (PAW, 480 eV). A barrier joins r²SCAN's Fermi level to the bulk's HSE06 band edges through the electrostatic potential in that middle, with spin–orbit coupling in the valence edge. It and the interface energy are means of the cell's two interfaces. The interface energy is against the bulk semiconductor and the strained contact, whose strain energy is the learned potential's, at the chemical potentials given, which are in the middle of any range that is left free, and against the pure element for any added atoms. That with no reservoir has each cell at the potentials that favour it least, of those that the two crystals allow. A relaxation has settled once its forces are under 0.12 eV/Å and the next step promises under 0.03 eV, or once they are under 0.35 eV/Å and two steps have gained under 0.03 eV.", "check_against_measurements": {"summary": "This method failed its comparison with measurements on such contacts. Against 47 published barriers of cleanly laid contacts on III–V crystals, nearly all pure metals and two on an antimony-covered face, it was 0.30 eV off (root mean square), and 0.19 eV too low on average. The difference between two contacts on one crystal was 0.22 eV off, which is worse than the 0.17 eV of predicting none, though the difference between two semiconductors under one metal did beat that. These compounds, the ordered alloys and interface energies are unchecked. So these values are this method's, and aren't known to be a real contact's.", "properties": {}}, "notes": ["with one cell, the barrier is that of the arrangement found, and another search could give a different one", "arsenic's chemical potential is against its layers as r²SCAN relaxed them, which lie much further apart than in grey arsenic", "every interface is clean and at 0 K; the search lets the outer 3 to 4 Å of each crystal mix, which for a reactive metal can take up most or all of the contact, as that may be only 11 Å thick", "the search is short and can miss the lowest arrangement, and the barriers have no image lowering or band bending", "the k-mesh is shifted to leave out the zone's centre, so states at a band's very edge aren't sampled; a negative barrier means that the Fermi level lies in the band, and its size is rough", "VASP supplied the band edges' small steps from the k-mesh to the true extrema, and the spin–orbit shift"], "caution": "Some of these results are doubtful; see the notes after them.", "electron_barrier_eV": 0.6, "hole_barrier_eV": 1.39, "hse06_band_gap_eV": 1.99, "interface_energy_J_per_m2": 0.07, "interface_energy_with_no_reservoir_J_per_m2": 1.52, "values_are": "means over the cells", "cells_without_a_result": 0, "barrier_standard_error_eV": 0.14, "barrier_standard_error_is": "from the 0.14 eV by which such a contact's cells usually scatter", "chemical_potentials_against_the_elements_eV": {"Al": -0.63, "As": -0.63, "Sc": -0.54, "Co": -1.63, "C": -0.41}, "cells": [{"contact_face": "(101)", "contact_strains_percent": [2.4, -2.0], "area_angstrom2": 80.6, "formula": "C36Al40As46Co9Sc37", "electron_barrier_eV": 0.6, "hole_barrier_eV": 1.39, "interface_energy_J_per_m2": 0.07, "rough_electron_barriers_at_the_semiconductors_upper_and_lower_faces_from_the_field_in_its_middle_eV": [0.5, 0.71], "k_mesh": [4, 4, 1], "largest_force_eV_per_angstrom": 0.08, "relaxation_settled": true, "thickest_mixed_layer_angstrom": 1.5, "contact_atoms": 82, "contact_atoms_over_3.6_angstrom_from_the_semiconductors": 54, "structure_from_the_learned_potential": {"lattice_angstrom": [[4.014, 8.028, 0.0], [-8.028, 4.014, 0.0], [3.237, -2.622, 36.938]], "species": ["Sc", "Sc", "Sc", "C", "C", "C", "C", "C", "C", "Co", "Co", "Co", "C", "C", "C", "C", "C", "C", "Sc", "Sc", "Sc", "Sc", "Sc", "Sc", "Sc", "Sc", "Sc", "As", "As", "As", "As", "As", "As", "Sc", "Al", "Al", "Al", "Al", "Al", "As", "As", "As", "As", "As", "Al", "Al", "Al", "Al", "Al", "As", "As", "As", "As", "As", "Al", "Al", "Al", "Al", "Al", "As", "As", "As", "As", "As", "Al", "Al", "Al", "Al", "Al", "As", "As", "As", "As", "As", "Al", "Al", "Al", "Al", "Al", "As", "As", "As", "As", "As", "Al", "Al", "Al", "Al", "Al", "As", "As", "As", "As", "As", "Al", "Al", "Al", "Al", "Al", "As", "As", "As", "As", "As", "Al", "Al", "Al", "Al", "Al", "As", "As", "As", "As", "As", "Sc", "Sc", "Sc", "Sc", "Sc", "Sc", "Sc", "Sc", "Sc", "C", "C", "C", "C", "C", "C", "Co", "Co", "Co", "C", "C", "C", "C", "C", "C", "Sc", "Sc", "Sc", "Sc", "Sc", "Sc", "Sc", "Sc", "Sc", "C", "C", "C", "C", "C", "C", "Co", "Co", "Co", "C", "C", "C", "C", "C", "C", "Sc", "Sc", "Sc", "Sc", "Sc", "Sc"], "cartesian_positions_angstrom": [[-6.391, 5.835, -16.376], [-2.411, 7.213, -16.383], [1.681, 8.554, -16.362], [-2.389, 9.513, -15.814], [-3.789, 9.027, -15.795], [1.622, 4.172, -15.775], [0.246, 3.715, -15.768], [-3.736, 2.394, -15.75], [-2.346, 2.835, -15.705], [-5.518, 3.292, -15.428], [2.48, 5.955, -15.339], [-1.517, 4.647, -15.318], [-0.692, 6.507, -14.978], [0.721, 6.957, -14.94], [-3.275, 5.569, -14.921], [-4.661, 5.056, -14.891], [3.344, 7.752, -14.888], [-7.282, 4.167, -14.872], [-0.662, 8.813, -14.519], [-4.749, 7.353, -14.392], [-0.579, 2.049, -14.354], [-3.421, 10.104, -13.843], [0.554, 4.972, -13.838], [-3.286, 3.586, -13.704], [-2.083, 6.448, -13.169], [-5.956, 4.591, -13.091], [1.963, 7.526, -13.075], [1.356, 2.974, -12.487], [-1.161, 10.067, -12.251], [-2.068, 1.885, -12.031], [-3.949, 5.708, -11.472], [-0.073, 6.239, -11.369], [-4.284, 10.541, -11.27], [-0.47, 3.606, -10.744], [-0.712, 0.804, -10.307], [-6.136, 5.903, -10.051], [-2.168, 10.096, -10.043], [-2.119, 6.077, -9.878], [1.84, 6.052, -9.818], [1.931, 3.924, -8.616], [-1.991, 3.957, -8.59], [-2.078, 8.123, -8.577], [-5.972, 3.974, -8.504], [2.01, 7.999, -8.397], [-3.956, 4.004, -7.127], [-4.062, 8.016, -7.128], [-0.06, 8.094, -7.104], [-0.045, 4.023, -7.096], [-7.994, 3.964, -7.042], [-0.001, 10.063, -5.672], [-4.014, 6.014, -5.712], [-4.018, 9.985, -5.665], [0.003, 2.003, -5.686], [0.002, 6.052, -5.708], [2.007, 6.021, -4.257], [-2.007, 2.007, -4.257], [-2.007, 6.021, -4.257], [-2.007, 10.034, -4.257], [-6.021, 6.021, -4.257], [2.007, 8.028, -2.838], [-2.007, 4.014, -2.838], [-2.007, 8.028, -2.838], [-6.021, 4.014, -2.838], [2.007, 4.014, -2.838], [-4.014, 8.028, -1.419], [4.014, 8.028, -1.419], [0.0, 4.014, -1.419], [0.0, 8.028, -1.419], [-4.014, 4.014, -1.419], [-4.014, 10.034, 0.0], [0.0, 2.007, 0.0], [0.0, 6.021, 0.0], [-4.014, 2.007, 0.0], [-4.014, 6.021, 0.0], [-2.007, 6.021, 1.419], [-2.007, 10.034, 1.419], [-6.021, 6.021, 1.419], [2.007, 6.021, 1.419], [-2.007, 2.007, 1.419], [-2.007, 8.028, 2.838], [-6.021, 4.014, 2.838], [2.007, 4.014, 2.838], [2.007, 8.028, 2.838], [-2.007, 4.014, 2.838], [0.0, 4.014, 4.257], [0.0, 8.028, 4.257], [-4.014, 4.014, 4.257], [-4.014, 8.028, 4.257], [0.0, 0.0, 4.257], [-0.005, 6.02, 5.684], [-3.999, 2.0, 5.706], [-4.044, 6.028, 5.675], [-3.998, 10.022, 5.678], [0.002, 2.016, 5.7], [-2.04, 6.029, 7.06], [2.02, 5.99, 7.069], [-1.999, 10.028, 7.103], [-6.027, 6.06, 7.121], [-1.989, 1.995, 7.129], [-6.013, 4.035, 8.49], [-1.989, 4.056, 8.498], [2.043, 7.946, 8.508], [-2.06, 8.002, 8.539], [2.017, 4.057, 8.613], [0.004, 7.913, 9.86], [-4.004, 4.019, 9.882], [-3.968, 12.014, 9.931], [-0.036, 4.094, 9.982], [-4.01, 8.089, 10.068], [-0.06, 9.949, 11.134], [-0.327, 2.01, 11.249], [-4.02, 5.942, 11.429], [0.046, 6.067, 11.622], [-3.655, 10.2, 11.637], [-2.321, 7.657, 12.723], [1.666, 8.831, 12.746], [-6.299, 6.124, 12.874], [-0.966, 3.614, 13.41], [-1.107, 10.388, 13.462], [-5.179, 9.001, 13.488], [-3.774, 11.75, 14.101], [-3.761, 5.141, 14.123], [0.211, 6.465, 14.227], [-3.76, 7.475, 14.525], [-1.162, 8.327, 14.538], [-1.151, 1.6, 14.557], [0.255, 8.783, 14.556], [-5.151, 6.965, 14.614], [0.251, 2.047, 14.625], [-2.906, 2.543, 14.935], [1.092, 3.852, 15.013], [-2.914, 9.21, 15.037], [-2.059, 4.331, 15.368], [-4.68, 10.144, 15.417], [-0.674, 4.78, 15.43], [-4.683, 3.466, 15.429], [1.946, 5.68, 15.457], [-2.064, 11.021, 15.45], [1.972, 8.004, 16.036], [-2.081, 6.663, 16.033], [-6.07, 5.302, 16.046], [-4.771, 8.081, 16.645], [-0.731, 9.423, 16.626], [-0.766, 2.722, 16.642], [-3.452, 10.847, 17.29], [-3.455, 4.15, 17.272], [0.552, 5.495, 17.298], [-0.822, 0.683, 17.892], [-4.839, 6.025, 17.901], [-0.829, 7.375, 17.872], [-3.48, 6.483, 17.88], [0.535, 7.82, 17.893], [0.54, 1.134, 17.904], [-2.603, 1.586, 18.33], [1.408, 2.937, 18.295], [-2.603, 8.294, 18.284], [-1.739, 3.395, 18.717], [2.28, 4.749, 18.704], [-1.73, 10.094, 18.699], [-4.385, 9.213, 18.716], [-4.384, 2.516, 18.712], [-0.38, 3.854, 18.693], [2.275, 7.072, 19.296], [-5.76, 4.399, 19.326], [-1.768, 5.724, 19.307], [-4.465, 7.182, 19.953], [-0.459, 8.48, 19.966], [-0.424, 1.816, 19.971]]}, "structure_relaxed_in_r2scan": {"lattice_angstrom": [[4.014, 8.028, 0.0], [-8.028, 4.014, 0.0], [3.255, -2.631, 36.981]], "species": ["Sc", "Sc", "Sc", "C", "C", "C", "C", "C", "C", "Co", "Co", "Co", "C", "C", "C", "C", "C", "C", "Sc", "Sc", "Sc", "Sc", "Sc", "Sc", "Sc", "Sc", "Sc", "As", "As", "As", "As", "As", "As", "Sc", "Al", "Al", "Al", "Al", "Al", "As", "As", "As", "As", "As", "Al", "Al", "Al", "Al", "Al", "As", "As", "As", "As", "As", "Al", "Al", "Al", "Al", "Al", "As", "As", "As", "As", "As", "Al", "Al", "Al", "Al", "Al", "As", "As", "As", "As", "As", "Al", "Al", "Al", "Al", "Al", "As", "As", "As", "As", "As", "Al", "Al", "Al", "Al", "Al", "As", "As", "As", "As", "As", "Al", "Al", "Al", "Al", "Al", "As", "As", "As", "As", "As", "Al", "Al", "Al", "Al", "Al", "As", "As", "As", "As", "As", "Sc", "Sc", "Sc", "Sc", "Sc", "Sc", "Sc", "Sc", "Sc", "C", "C", "C", "C", "C", "C", "Co", "Co", "Co", "C", "C", "C", "C", "C", "C", "Sc", "Sc", "Sc", "Sc", "Sc", "Sc", "Sc", "Sc", "Sc", "C", "C", "C", "C", "C", "C", "Co", "Co", "Co", "C", "C", "C", "C", "C", "C", "Sc", "Sc", "Sc", "Sc", "Sc", "Sc"], "cartesian_positions_angstrom": [[-6.368, 5.817, -16.381], [-2.396, 7.201, -16.371], [1.68, 8.524, -16.371], [-2.378, 9.503, -15.807], [-3.768, 9.024, -15.791], [1.634, 4.15, -15.772], [0.27, 3.696, -15.782], [-3.724, 2.375, -15.73], [-2.35, 2.821, -15.714], [-5.512, 3.26, -15.381], [2.497, 5.92, -15.298], [-1.503, 4.63, -15.297], [-0.664, 6.477, -14.997], [0.729, 6.916, -14.942], [-3.288, 5.545, -14.956], [-4.654, 5.038, -14.918], [3.377, 7.711, -14.903], [-7.286, 4.138, -14.904], [-0.642, 8.78, -14.462], [-4.72, 7.319, -14.326], [-0.581, 2.022, -14.323], [-3.36, 10.051, -13.824], [0.557, 4.928, -13.852], [-3.31, 3.587, -13.707], [-2.061, 6.409, -13.144], [-5.983, 4.579, -13.078], [2.005, 7.412, -13.051], [1.319, 2.954, -12.441], [-1.178, 10.14, -12.207], [-2.15, 1.746, -12.099], [-3.945, 5.694, -11.47], [-0.06, 6.261, -11.348], [-4.257, 10.565, -11.211], [-0.728, 3.614, -10.949], [-0.754, 0.825, -10.299], [-6.25, 5.968, -10.054], [-2.14, 10.126, -9.995], [-2.121, 6.123, -9.867], [1.838, 6.037, -9.802], [1.956, 3.933, -8.576], [-1.984, 3.987, -8.595], [-2.061, 8.142, -8.537], [-5.981, 4.029, -8.503], [1.986, 7.995, -8.384], [-3.957, 4.034, -7.141], [-4.055, 8.03, -7.113], [-0.056, 8.095, -7.075], [-0.043, 4.034, -7.115], [-8.005, 3.978, -7.05], [-0.0, 10.085, -5.668], [-4.011, 6.024, -5.692], [-4.013, 10.004, -5.653], [-0.001, 2.018, -5.681], [-0.002, 6.048, -5.688], [2.007, 6.021, -4.257], [-2.007, 2.007, -4.257], [-2.007, 6.021, -4.257], [-2.007, 10.034, -4.257], [-6.021, 6.021, -4.257], [2.007, 8.028, -2.838], [-2.007, 4.014, -2.838], [-2.007, 8.028, -2.838], [-6.021, 4.014, -2.838], [2.007, 4.014, -2.838], [-4.014, 8.028, -1.419], [4.014, 8.028, -1.419], [0.0, 4.014, -1.419], [0.0, 8.028, -1.419], [-4.014, 4.014, -1.419], [-4.014, 10.034, 0.0], [0.0, 2.007, 0.0], [0.0, 6.021, 0.0], [-4.014, 2.007, 0.0], [-4.014, 6.021, 0.0], [-2.007, 6.021, 1.419], [-2.007, 10.034, 1.419], [-6.021, 6.021, 1.419], [2.007, 6.021, 1.419], [-2.007, 2.007, 1.419], [-2.007, 8.028, 2.838], [-6.021, 4.014, 2.838], [2.007, 4.014, 2.838], [2.007, 8.028, 2.838], [-2.007, 4.014, 2.838], [0.0, 4.014, 4.257], [0.0, 8.028, 4.257], [-4.014, 4.014, 4.257], [-4.014, 8.028, 4.257], [0.0, 0.0, 4.257], [-0.022, 6.016, 5.675], [-4.011, 2.004, 5.691], [-4.061, 6.025, 5.663], [-4.01, 10.023, 5.67], [-0.011, 2.014, 5.69], [-2.062, 6.011, 7.059], [2.002, 5.984, 7.068], [-2.009, 10.029, 7.102], [-6.042, 6.056, 7.124], [-2.008, 1.99, 7.127], [-6.034, 4.036, 8.489], [-2.034, 4.039, 8.506], [2.019, 7.947, 8.489], [-2.081, 7.991, 8.497], [1.979, 4.05, 8.602], [-0.028, 7.878, 9.835], [-4.05, 3.995, 9.921], [-3.996, 12.001, 9.921], [-0.076, 4.09, 9.984], [-4.036, 8.108, 10.03], [-0.13, 9.882, 11.114], [-0.356, 2.0, 11.24], [-3.97, 5.983, 11.392], [0.012, 6.056, 11.597], [-3.696, 10.188, 11.562], [-2.265, 7.733, 12.663], [1.639, 8.877, 12.759], [-6.264, 6.127, 12.849], [-0.945, 3.624, 13.408], [-1.108, 10.465, 13.475], [-5.133, 9.046, 13.494], [-3.744, 11.789, 14.065], [-3.766, 5.156, 14.088], [0.244, 6.48, 14.205], [-3.744, 7.488, 14.551], [-1.129, 8.356, 14.556], [-1.116, 1.623, 14.597], [0.252, 8.809, 14.59], [-5.116, 6.998, 14.61], [0.261, 2.07, 14.63], [-2.893, 2.582, 14.898], [1.109, 3.89, 14.951], [-2.894, 9.246, 14.981], [-2.03, 4.346, 15.365], [-4.645, 10.147, 15.426], [-0.661, 4.793, 15.423], [-4.665, 3.472, 15.461], [1.989, 5.69, 15.459], [-2.033, 11.03, 15.474], [1.996, 8.016, 16.037], [-2.065, 6.688, 16.044], [-6.054, 5.316, 16.046], [-4.745, 8.083, 16.681], [-0.713, 9.42, 16.663], [-0.74, 2.721, 16.671], [-3.427, 10.842, 17.315], [-3.435, 4.153, 17.302], [0.574, 5.492, 17.31], [-0.8, 0.678, 17.914], [-4.823, 6.024, 17.919], [-0.805, 7.369, 17.9], [-3.458, 6.482, 17.903], [0.561, 7.819, 17.91], [0.564, 1.128, 17.924], [-2.575, 1.584, 18.334], [1.427, 2.932, 18.32], [-2.579, 8.282, 18.326], [-1.708, 3.384, 18.732], [2.3, 4.739, 18.722], [-1.701, 10.078, 18.739], [-4.358, 9.2, 18.744], [-4.352, 2.504, 18.734], [-0.347, 3.844, 18.722], [2.294, 7.055, 19.331], [-5.733, 4.382, 19.355], [-1.738, 5.709, 19.336], [-4.442, 7.166, 19.961], [-0.428, 8.463, 19.974], [-0.403, 1.797, 19.982]]}}], "notes_on_the_results": {"notes": ["in cell 1 the two interfaces together are rich in the semiconductor's anions, as the search could choose among a face's endings and add atoms; a real contact with fewer to draw on could have another barrier", "the search could add or remove atoms at the chemical potentials given, as if from a reservoir, and the interface energy includes what that gained; had the two crystals been their only source, with pure elements left over, the same cells would give 1.52 J/m², or less if those elements reacted in turn"]}, "run_times": ["structure search with the learned potential PET-MAD, 5 runs (146 to 231 atoms): 698 to 1,205 s each on 16 vCPUs (AMD EPYC, Intel Xeon).", "r²SCAN relaxation in our DFT code (168 atoms): 364 s on 16 vCPUs (Intel Xeon).", "r²SCAN single point in our DFT code (168 atoms): 1,965 s on 16 vCPUs (AMD EPYC)."]}